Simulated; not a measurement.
{"formula": "Ru3IrO8", "space_group": "Immm", "property": "lattice thermal conductivity", "of": {"temperature_K": 300}, "method": {"name": "the phonons' Boltzmann equation with three-phonon, four-phonon and isotope scattering but none by electrons or spins, and wave-like tunnelling between branches, on forces from r²SCAN", "program": "The DFT code, phono3py 4.13 and FourPhonon 1.3, with our own scripts for the force constants", "known_error": "In our test on six metals, against the lattice's part in published calculations that have the electrons' scattering, three came within 15% and three were about 2 to 4 times too high, and four carbides and nitrides that we checked for their high values were 4 to 9 times too high."}, "notes": ["The conductivity is the ordered model's. Scattering by disorder is left out, so the disordered alloy's may be several times lower, above all where it mixes unlike masses.", "The conductivity is a mean over directions, for the perfect lattice as it is at 0 K, whether or not that survives to this temperature.", "The force constants were fitted to the forces in 116 randomly displaced supercells, without the long-range forces of Born charges, which need a gap.", "The forces are those of the ferrimagnetic state that was calculated, at 0 K. Heat that the spins carry is left out, and so is their scattering of phonons. That scattering would lower the lattice's part, above all where the spins are disordered.", "In r²SCAN the crystal has no gap, or one of under 0.1 eV. Heat that electrons carry, which is most of a good metal's, is left out, and so is their scattering of phonons. In our test, InAs, InSb and black phosphorus, whose calculated gaps are under 0.1 eV, came within 13% of their measured conductivities. Cu, TiC and θ-TaN came within 15% of the lattice's part in published calculations that have that scattering, but W was 4 times as high. Al was about 2 to 3.5 times as high as published even without it. TiN, HfN, TaC and NbC, which were checked for their high values, were 4 to 9 times as high as published lattice parts.", "The strongest bonds set the cubic forces' share, which says little of a loosely held atom.", "The carriers' medians are weighted by the heat that each mode carries, and that of the free path needn't be the product of the other two. These medians follow whichever modes still carry the heat, so more scattering can raise them.", "Branches are counted from the lowest at each wavevector.", "The phonons' mesh has 686 wavevectors, and a listed mode's share of the heat is that of all its equivalent wavevectors together. The modes nearest Γ also stand for the longer waves that the mesh misses, so their shares, and those of the lowest frequencies, depend on the mesh.", "The grains' walls are taken to scatter every phonon.", "The heat capacity and the diffusivity too are the vibrations' alone.", "The supercells' electrons are smeared by 0.2 eV, which weakens any anomaly that comes from the Fermi surface.", "Wavevectors q are in the reciprocal axes of the conventional cell.", "The values leave out spin–orbit coupling.", "The remaining notes are on the crystal's structure and ground state.", "Without a U, r²SCAN can turn an insulating oxide or halide with moments into a metal.", "The magnetic orders were compared without spin–orbit coupling, which is strong on Ru, and can change which is lowest.", "r²SCAN can give a metal moments that are too large, or that the real one lacks, and can choose the wrong order."], "caution": "Some of these results are doubtful; see the notes after them.", "structure": {"cell": {"a": 6.259, "b": 6.347, "c": 6.341}, "sites": [["Ru", "2a", 0, 0, 0], ["Ru", "4f", 0.2507, 0.5, 0], ["Ir", "2b", 0, 0.5, 0.5], ["O", "4i", 0, 0, 0.3058], ["O", "4j", 0.5, 0, 0.3061], ["O", "8n", 0.2496, 0.1941, 0]], "relaxed_in": "r²SCAN", "starting_structure": "an ordered model of a disordered alloy, made by putting other elements into a structure from the Materials Project or the Crystallography Open Database and relaxing it with the learned potential PET-OMat"}, "values": {"conductivity_W_per_m_K": 68, "conductivity_by_axis_W_per_m_K": {"a": 92, "b": 59, "c": 52}, "isotopically_pure_conductivity_W_per_m_K": 72, "conductivity_in_100_nm_grains_W_per_m_K": 26, "lattice_thermal_diffusivity_mm2_per_s": 24, "isochoric_heat_capacity_MJ_per_m3_K": 2.79, "heat_carriers": {"median_free_path_nm": 180, "median_speed_km_per_s": 3.9, "median_lifetime_ps": 37, "percent_of_heat_capacity_that_carries_half_the_heat": 1.5}, "frequency_below_which_heat_is_carried_cm-1": {"50%": 91, "90%": 211}, "percent_of_heat_by_frequency_cm-1": {"0 to 50": 21, "50 to 100": 33, "100 to 150": 23, "150 to 200": 11, "200 to 250": 5, "250 to 300": 2, "over 300": 5}, "percent_of_heat_by_branch": {"1": 33, "2": 25, "3": 23, "4": 3, "5": 3, "6": 3, "7 to 36": 10}, "modes_that_carry_the_most_heat": [{"branch": 1, "at": "q = (1/7, 0, 0)", "equivalent_wavevectors": 2, "frequency_cm-1": 31, "speed_km_per_s": 4.1, "lifetime_ps": 610, "percent_of_heat": 2.7}, {"branch": 3, "at": "q = (1/7, 0, 0)", "equivalent_wavevectors": 2, "frequency_cm-1": 63, "speed_km_per_s": 8.2, "lifetime_ps": 150, "percent_of_heat": 2.6}, {"branch": 2, "at": "q = (0, 1/7, 0)", "equivalent_wavevectors": 2, "frequency_cm-1": 30, "speed_km_per_s": 3.9, "lifetime_ps": 620, "percent_of_heat": 2.4}, {"branch": 3, "at": "q = (1/7, 1/7, 1/7)", "equivalent_wavevectors": 8, "frequency_cm-1": 91, "speed_km_per_s": 7.0, "lifetime_ps": 61, "percent_of_heat": 2.4}, {"branch": 2, "at": "q = (0, 0, 1/7)", "equivalent_wavevectors": 2, "frequency_cm-1": 30, "speed_km_per_s": 3.9, "lifetime_ps": 570, "percent_of_heat": 2.2}, {"branch": 1, "at": "q = (1/7, 0, 1/7)", "equivalent_wavevectors": 4, "frequency_cm-1": 35, "speed_km_per_s": 3.7, "lifetime_ps": 320, "percent_of_heat": 2.0}, {"branch": 1, "at": "q = (0, 1/7, 1/7)", "equivalent_wavevectors": 4, "frequency_cm-1": 42, "speed_km_per_s": 3.9, "lifetime_ps": 290, "percent_of_heat": 1.9}, {"branch": 2, "at": "q = (1/7, 0, 0)", "equivalent_wavevectors": 2, "frequency_cm-1": 31, "speed_km_per_s": 4.1, "lifetime_ps": 420, "percent_of_heat": 1.8}], "heat_capacity_weighted_anharmonic_linewidth_percent_of_frequency": 0.35, "cubic_forces_at_classical_thermal_displacements_percent_of_harmonic": 12, "four_phonon_percent_of_heat_carrying_phonons_scattering": 3, "tunnelling_percent_of_conductivity": 0}, "ground_state": {"method": "r²SCAN", "program": "dft", "energy_above_hull_meV_per_atom": 0, "magnetic_order": "ferrimagnetic"}, "notes_on_the_results": {"notes": ["Its phonons live so long that scattering by electrons, which is left out, may well dominate. So the conductivity may be several times too high, and fall too fast with temperature.", "The conductivity would be 3% higher without four-phonon scattering, and unchanged in the relaxation-time approximation.", "Our own correction for the longest sound waves, which phono3py's mesh samples poorly, gives 13% of the conductivity.", "A separate calculation of its harmonic spectrum, by frozen waves, found no imaginary mode at its own wavevectors."]}, "run_times": {"this_property": ["Drawing of randomly displaced supercells: 1 s on 4 vCPUs (Intel Xeon).", "r²SCAN single point, 122 runs (spin-polarised): from 34 s (48 atoms, 3×3×3 k-mesh) to 3.4 min (60 atoms, 96 k-points) on 16 vCPUs (AMD EPYC), summing to 2.5 h.", "phono3py and FourPhonon, phonon Boltzmann transport with three-phonon scattering and randomly sampled four-phonon processes, after a fit of force constants to given forces (12 atoms, 686 three-phonon q-points): 3.6 min on 16 vCPUs (Intel Xeon).", "Together these used 41 vCPU-hours."]}}